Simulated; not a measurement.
{"formula": "MoOCl3", "space_group": "P2_1/c", "property": "orbital make-up of the electronic states", "method": {"name": "r²SCAN+U+rVV10 (U = 2.7 eV on Mo), with Löwdin's projections of the states", "program": "our DFT code", "known_error": "In our tests on eleven compounds of Cr to Ni, VASP's U, which acts on other orbitals than our DFT code's, gave the d states 1 to 9 points more of the valence edge, in one made the lowest empty state another band's, and moved the d states' centre up by up to 0.4 eV and the anion's p down by up to 0.6 in the five where those were compared, while another choice of orbitals often changes a share by 10 to 60% of itself."}, "notes": ["Our DFT code projects the states on free atoms' orbitals, made orthogonal by Löwdin's method, and our own script averages over energy, so counts and shares are approximate.", "A shell's centre is the mean energy of the middle 80% of its filled states, over all its element's atoms, and its marks are the means around their 10% and 90% points. Its count includes its share of the bonds, so a formally empty shell has one too.", "What a shell has below the lowest energy that is counted, as in the 2s bands of N, O and F, is left out, so its count can be short.", "Energies are from the valence-band top, and states are counted down to −12 eV. A shell may have gaps between its marks, so its centre is a mean and needn't be a level. Weight in a distant band can pull a mark far out, and the centre too.", "The U lowers the filled states of the shell that it acts on and raises the empty ones, so these figures depend on its size.", "The shares of the highest filled and the lowest empty state are means over any states that are degenerate with them. Those within 0.3 eV can differ, since a flatter band nearby can outweigh that state.", "The rest of the states lies in shells that aren't named, such as most elements' outer s, or in no orbital, as between the atoms. Most metals' empty p shells aren't projected on, so their neighbours' counts and shares take in part of that weight.", "The remaining notes are on the crystal's structure and ground state.", "A real form can lie above another if it is made at high pressure or temperature. DFT can also misrank two forms, as r²SCAN puts rutile above anatase, and hcp Co above bcc.", "r²SCAN+U+rVV10 can choose the wrong magnetic order, or give one to a crystal that really has none.", "A U can give moments to a compound with one d electron that really has none, as it does the metal SrVO₃, and VO₂, whose ions really pair."], "caution": "The crystal's structure or ground state is in some doubt; see the notes after the results.", "values": {"filled_shells": {"Mo 4d": {"electrons_per_atom": 3.8, "centre_eV": -4.01, "lower_mark_eV": -5.0, "upper_mark_eV": -1.2}, "O 2p": {"electrons_per_atom": 4.3, "centre_eV": -3.99, "lower_mark_eV": -4.9, "upper_mark_eV": -2.1}, "Cl 3p": {"electrons_per_atom": 5.3, "centre_eV": -2.33, "lower_mark_eV": -4.5, "upper_mark_eV": -0.8}}, "shares_within_0.3_eV_of_the_valence_band_top_percent": {"Cl 3p": 67, "Mo 4d": 30, "O 2p": 1, "the rest": 1}, "shares_within_0.3_eV_of_the_conduction_band_bottom_percent": {"Mo 4d": 64, "O 2p": 20, "Cl 3p": 12, "the rest": 4}, "shares_of_the_highest_filled_state_percent": {"Cl 3p": 69, "Mo 4d": 29, "O 2p": 1, "the rest": 1}, "shares_of_the_lowest_empty_state_percent": {"Mo 4d": 59, "O 2p": 30, "Cl 3p": 8, "the rest": 3}}, "structure": {"cell": {"a": 5.664, "b": 13.389, "c": 6.04, "beta": 92.32}, "sites": [["Mo", "4e", 0.0132, 0.1585, 0.3077], ["O", "4e", 0.1795, 0.5767, 0.1056], ["Cl", "4e", 0.1917, 0.6908, 0.5557], ["Cl", "4e", 0.2739, 0.1829, 0.6162], ["Cl", "4e", 0.289, 0.0622, 0.1413]], "relaxed_in": "r²SCAN+U+rVV10 (U = 2.7 eV on Mo)", "starting_structure": "a measured one from the Crystallography Open Database"}, "ground_state": {"method": "r²SCAN+U+rVV10", "program": "our DFT code", "energy_above_hull_meV_per_atom": 27, "magnetic_order": "antiferromagnetic", "kind_of_order_is_decided_in_this_method": false}, "notes_on_the_results": {"notes": ["The remaining notes are on the crystal's structure and ground state.", "The crystal lies 27 meV per atom above another structure of this formula, one from our own calculations in space group P-42_1m.", "The magnetic order is undecided, since the lowest states are too close to rank with confidence.", "The gap depends on the order: in r²SCAN+U+rVV10 and on the same k-points, another state, with a net moment of 1.0 μB per formula unit, has a gap that is 0.06 eV narrower.", "The electrons with a U may settle in several states, and this is the lowest that a search found in this cell.", "The gap in r²SCAN+U+rVV10 may be too narrow, but a U on Mo or W can also open a gap in a crystal that is really a metal."]}, "run_times": {"this_property": ["Our DFT code, r²SCAN+U+rVV10 single point with density of states (20 atoms, 60 k-points, 450-point k-mesh for the density of states, spin-polarised): 2.8 min on 16 vCPUs (AMD EPYC)."]}}